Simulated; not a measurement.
{"formula": "Ru2PdGa3", "space_group": "P4/mmm", "property": "orbital make-up of the electronic states", "method": {"name": "r²SCAN, with Löwdin's projections of the states", "program": "our DFT code", "known_error": "In our tests on 61 crystals, our DFT code and VASP agreed within 0.05 eV on a centre and 1 point on a share nine times in ten, but another choice of orbitals often changes a share by 10 to 60% of itself, and typically moves a centre by 0.1 eV, or by 0.3 for an early metal's d and 0.7 for a metal's p."}, "notes": ["Our DFT code projects the states on free atoms' orbitals, made orthogonal by Löwdin's method, and our own script averages over energy, so counts and shares are approximate.", "A shell's centre is the mean energy of the middle 80% of its filled states, over all its element's atoms, and its marks are the means around their 10% and 90% points. Its count includes its share of the bonds, so a formally empty shell has one too.", "Energies are from the Fermi level, and states are counted down to −12 eV, or −17 for Ga 4s and Ga 4p. A shell may have gaps between its marks, so its centre is a mean and needn't be a level. Weight in a distant band can pull a mark far out, and the centre too.", "Densities of states are of both spins, and are converged to about 5%, except beside narrow peaks and in dips. Those at the Fermi level are averaged over about 0.1 eV, so beside a steep edge they take in its tail.", "The rest of the states lies in shells that aren't named, such as most elements' outer s, or in no orbital, as between the atoms. Most metals' empty p shells aren't projected on, so their neighbours' counts and shares take in part of that weight."], "values": {"filled_shells": {"Ru 4d": {"electrons_per_atom": 7.5, "centre_eV": -2.15, "lower_mark_eV": -5.2, "upper_mark_eV": -0.5}, "Pd 4d": {"electrons_per_atom": 9.3, "centre_eV": -3.65, "lower_mark_eV": -5.6, "upper_mark_eV": -1.9}, "Ga 4s": {"electrons_per_atom": 0.9, "centre_eV": -7.66, "lower_mark_eV": -9.8, "upper_mark_eV": -4.4}, "Ga 4p": {"electrons_per_atom": 2.0, "centre_eV": -4.21, "lower_mark_eV": -8.3, "upper_mark_eV": -1.2}}, "states_at_the_fermi_level_per_eV_per_atom": 0.35, "mean_states_per_eV_per_atom_in_ranges_from_the_fermi_level": {"−1.5 to 0 eV": 0.83, "−0.3 to 0 eV": 0.61, "0 to 0.3 eV": 0.26, "0 to 1.5 eV": 0.29}, "shares_at_the_fermi_level_percent": {"Ru 4d": 63, "Ga 4p": 17, "Pd 4d": 8, "Ga 4s": 6, "the rest": 6}, "states_at_the_fermi_level_per_eV_per_atom_of_its_element": {"Ru 4d": 0.67, "Pd 4d": 0.17, "Ga 4s": 0.04, "Ga 4p": 0.12}}, "structure": {"cell": {"a": 3.04, "c": 8.953}, "sites": [["Ru", "2g", 0, 0, 0.3322], ["Pd", "1a", 0, 0, 0], ["Ga", "1d", 0.5, 0.5, 0.5], ["Ga", "2h", 0.5, 0.5, 0.1799]], "relaxed_in": "r²SCAN", "starting_structure": "a calculated one from the Open Quantum Materials Database"}, "ground_state": {"method": "r²SCAN", "program": "our DFT code", "energy_above_hull_meV_per_atom": 35, "magnetic_order": "none"}, "notes_on_the_results": {"notes": ["Within 1.5 eV of the Fermi level the density of states, per eV and atom and averaged over about 0.1 eV, is highest (1.12) at the lower end of that range. Within 1.5 eV of the Fermi level it is lowest (0.23) at +0.60 eV.", "The remaining notes are on the crystal's structure and ground state.", "The crystal lies 35 meV per atom above another structure of this formula, one built by analogy with a form of LiRu₂Ga₃, in space group Cmmm."]}, "run_times": {"this_property": ["Our DFT code, r²SCAN single point with density of states (6 atoms, 576 k-points, 3,872-point k-mesh for the density of states): 71 s on 4 vCPUs (Intel Xeon)."]}}